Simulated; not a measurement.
{"formula": "Sc2Ru5B2Sb", "space_group": "P4/mbm", "property": "electric field gradients and quadrupole couplings", "method": {"name": "r²SCAN", "program": "dft", "known_error": "In our tests on 74 crystals, 83 quadrupole couplings of various elements lay typically 10% from the measured ones, and within 25% four times in five, though small ones can be far off."}, "notes": ["The gradients are for atoms at rest. Vzz is the tensor's principal value of largest size. A coupling is the size of eQVzz/h, for the isotope's tabulated quadrupole moment Q (Stone, IAEA, INDC(NDS)-0833, 2021). A site's number counts its element's sites in the structure's order.", "Spin–orbit coupling is left out, which can move the gradients at and beside Sb. In our tests it moved some heavy elements' by next to nothing, and Bi's in Bi₂Se₃ by over half."], "caution": "Some of these results are doubtful; see the notes after them.", "structure": {"cell": {"a": 9.462, "c": 3.059}, "sites": [["Sc", "4g", 0.1738, 0.6738, 0], ["Ru", "2c", 0, 0.5, 0.5], ["Ru", "8j", 0.0724, 0.2196, 0.5], ["B", "4g", 0.3792, 0.8792, 0], ["Sb", "2a", 0, 0, 0]], "relaxed_in": "r²SCAN", "starting_structure": "a calculated one from the Alexandria database"}, "values": {"sites": {"Sc": {"Vzz_1e21_V_per_m2": -2.31, "asymmetry": 0.33, "isotope": "45Sc", "quadrupole_coupling_size_MHz": 12.3, "highest_NQR_line_MHz": 2.61}, "Ru1": {"Vzz_1e21_V_per_m2": 7.1, "asymmetry": 0.99, "isotope": "101Ru", "quadrupole_coupling_size_MHz": 79.0, "highest_NQR_line_MHz": 20.9}, "Ru2": {"Vzz_1e21_V_per_m2": -2.26, "asymmetry": 0.57, "isotope": "101Ru", "quadrupole_coupling_size_MHz": 25.2, "highest_NQR_line_MHz": 7.14}, "B": {"Vzz_1e21_V_per_m2": 0.09, "asymmetry": 0.17, "isotope": "11B", "quadrupole_coupling_size_MHz": 0.089, "highest_NQR_line_MHz": 0.045}, "Sb": {"Vzz_1e21_V_per_m2": 17.0, "asymmetry": 0.0, "Vzz_axis": "along c", "isotope": "121Sb", "quadrupole_coupling_size_MHz": 223, "highest_NQR_line_MHz": 67.0}}}, "ground_state": {"method": "r²SCAN", "program": "dft", "energy_above_hull_meV_per_atom": 33, "magnetic_order": "none"}, "notes_on_the_results": {"notes": ["By Löwdin's projections, Sb's p orbital along the axis of Vzz holds 0.97 electrons, and the two across it 1.18 each on average. These counts move charge from anions to cations, so they compare only between sites with like neighbours, and to about 0.03 electron. In our tests such counts followed large changes of a gradient, but not always those of about 10%.", "At Sc, Ru1, Ru2 and B, a coarser mesh of k-points may change the gradient by up to a quarter, or by 0.04 × 10²¹ V/m² where it is small.", "Where the asymmetry is near 1, Vzz's sign and axis say little."]}, "run_times": {"this_property": ["r²SCAN single point with electric field gradients, 2 runs (20 atoms): 12 s (324 k-points) and 25 s (700 k-points) on 16 vCPUs.", "r²SCAN single point (20 atoms, 324 k-points): 25 s on 16 vCPUs (Intel Xeon).", "Together these used 17 vCPU-minutes."]}}